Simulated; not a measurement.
{"formula": "HgAs2O6", "space_group": "P-31m", "property": "spin–orbit splittings at the band edges", "method": {"name": "r²SCAN with spin–orbit coupling", "program": "dft", "known_error": "In our tests on 11 semiconductors with no atom heavier than tellurium, r²SCAN's split-off energies were typically 5% under the measured ones (in Carrier and Wei, arXiv:cond-mat/0403409), while its gaps are usually too narrow, and its spin splittings have had only one test against measurement (Sakano et al., arXiv:1205.3005)."}, "notes": ["The bands, and so the gap, were made self-consistent with spin–orbit coupling, with no atom moved.", "The crystal has an inversion, which with time reversal keeps every level twofold, so no band's spins are split.", "Coordinates of k are in the reciprocal axes of the conventional cell.", "The remaining notes are on the crystal's structure and ground state.", "The gap in r²SCAN is typically 20 to 30% too narrow, by our tests."], "values": {"r²SCAN_gap_without_the_coupling_eV": 1.5, "r²SCAN_gap_with_the_coupling_eV": 1.44, "valence_top_at": "near k = (0.33, 0.33, 0.15)", "conduction_bottom_at": "Γ", "valence_spin_splitting_meV": 0, "valence_spin_splitting_coefficient_α_eV_Å": 0, "conduction_spin_splitting_meV": 0, "conduction_spin_splitting_coefficient_α_eV_Å": 0}, "structure": {"cell": {"a": 4.87, "c": 5.039}, "sites": [["Hg", "1a", 0, 0, 0], ["As", "2d", "1/3", "2/3", 0.5], ["O", "6k", 0.379, 0, 0.2968]], "relaxed_in": "r²SCAN", "starting_structure": "a measured one from the Crystallography Open Database"}, "ground_state": {"method": "r²SCAN", "program": "dft", "energy_above_hull_meV_per_atom": 0, "magnetic_order": "none"}, "notes_on_the_results": {"notes": ["Without the coupling, neither edge is a threefold level that lies clear of the other bands, so no split-off energy is given."]}, "run_times": {"this_property": ["r²SCAN+SOC single point with band energies (9 atoms, 5×5×5 k-mesh, with a search for the band edges over many further k-points): 7 s on 16 vCPUs (AMD EPYC)."]}}